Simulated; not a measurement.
{"formula": "K2EuSiSe5", "space_group": "P2_1/c", "property": "formation and cohesive energy", "units": {"formation energy": "eV per atom", "cohesive energy": "eV per atom"}, "notes": ["The measured volume is a single paper's, mostly at room temperature, and other papers' can differ from it by 1 or 2%.", "These energies are for 0 K, without zero-point motion, and without spin–orbit coupling unless their method names it.", "The starting structure is a measured one from the Crystallography Open Database, with 36 atoms in the primitive cell.", "Each ground state has the lowest of a few collinear magnetic orders, which needn't be the real crystal's.", "A method without structure_from relaxed the crystal itself. Its time sums all of its runs on this crystal, with any search of magnetic orders. A method with structure_from starts from that ground state, whose runs its time leaves out, and so does one with relaxed_again_from, which then relaxes the crystal by its own method. Runs on elements and free atoms, which many crystals share, are mostly left out too. Machines differ, so like runs' times can differ severalfold. K-points are counted before symmetry."], "calculated": {"the local density approximation": [{"method": "LDA", "program": "our DFT code", "notes": ["Its PAW files were made for PBE, and in tests two programs' LDA formation energies typically differed by 0.01 eV per atom, and by 0.02 in oxides."], "values": {"formation energy": -1.13}, "volume_above_measured_percent": -8.4, "magnetic_order": "antiferromagnetic, undecided", "vCPU_hours": 9.9, "longest_run": "Our DFT code, LDA single point with band energies (36 atoms, 54 k-points, bands at 22 k-points, spin-polarised): 7.2 min on 16 vCPUs (Intel Xeon)"}], "GGAs": [{"method": "AM05", "program": "VASP 6.6.1", "values": {"formation energy": -1.093}, "volume_above_measured_percent": -0.9, "magnetic_order": "antiferromagnetic"}, {"method": "BLYP", "program": "our DFT code", "values": {"formation energy": -1.124}, "volume_above_measured_percent": 13.3, "magnetic_order": "ferromagnetic, undecided", "vCPU_hours": 6.9, "longest_run": "Our DFT code, BLYP relaxation (36 atoms, 12 k-points, spin-polarised, 9 steps): 3.5 min on 16 vCPUs (Intel Xeon)"}, {"method": "PBE", "program": "VASP 6.6.1", "values": {"formation energy": -1.1}, "volume_above_measured_percent": 3.0, "magnetic_order": "antiferromagnetic"}, {"method": "PBE", "program": "our DFT code", "values": {"formation energy": -1.101}, "volume_above_measured_percent": 3.5, "magnetic_order": "antiferromagnetic, undecided", "vCPU_hours": 8.5, "longest_run": "Our DFT code, PBE single point with band energies (36 atoms, 54 k-points, bands at 71 k-points, spin-polarised): 4.3 min on 16 vCPUs (AMD EPYC)"}, {"method": "PBEsol", "program": "our DFT code", "values": {"formation energy": -1.106}, "volume_above_measured_percent": -3.6, "magnetic_order": "antiferromagnetic, undecided", "vCPU_hours": 9.0, "longest_run": "Our DFT code, PBEsol single point with band energies (36 atoms, 54 k-points, bands at 71 k-points, spin-polarised): 5.4 min on 16 vCPUs (Intel Xeon)"}, {"method": "PBEsol", "program": "VASP 6.6.1", "values": {"formation energy": -1.102}, "volume_above_measured_percent": -3.9, "magnetic_order": "antiferromagnetic"}, {"method": "revPBE", "program": "our DFT code", "values": {"formation energy": -1.056}, "volume_above_measured_percent": 10.2, "magnetic_order": "ferromagnetic, undecided", "vCPU_hours": 9.3, "longest_run": "Our DFT code, revPBE single point with band energies (36 atoms, 36 k-points, bands at 27 k-points, spin-polarised): 5.9 min on 16 vCPUs (Intel Xeon)"}, {"method": "RPBE", "program": "our DFT code", "values": {"formation energy": -1.045}, "volume_above_measured_percent": 12.8, "magnetic_order": "ferromagnetic, undecided", "vCPU_hours": 7.6, "longest_run": "Our DFT code, RPBE relaxation (36 atoms, 24 k-points, spin-polarised, 12 steps): 3.2 min on 16 vCPUs (Intel Xeon)"}], "GGAs with dispersion forces": [{"method": "BEEF-vdW", "program": "VASP 6.6.1", "values": {"formation energy": -1.117}, "volume_above_measured_percent": 6.3, "magnetic_order": "ferromagnetic, undecided"}, {"method": "optB86b-vdW", "program": "VASP 6.6.1", "values": {"formation energy": -1.135}, "volume_above_measured_percent": -2.2, "magnetic_order": "antiferromagnetic"}, {"method": "optB88-vdW", "program": "VASP 6.6.1", "values": {"formation energy": -1.158}, "volume_above_measured_percent": -0.5, "magnetic_order": "antiferromagnetic"}, {"method": "PBE+D3", "program": "our DFT code", "values": {"formation energy": -1.131}, "volume_above_measured_percent": -3.5, "magnetic_order": "antiferromagnetic, undecided", "vCPU_hours": 7.5, "longest_run": "Our DFT code, PBE+D3 single point with band energies (36 atoms, 54 k-points, bands at 71 k-points, spin-polarised): 5.0 min on 16 vCPUs (Intel Xeon)"}, {"method": "rev-vdW-DF2", "program": "VASP 6.6.1", "values": {"formation energy": -1.121}, "volume_above_measured_percent": -1.8, "magnetic_order": "antiferromagnetic"}, {"method": "revPBE+D3", "program": "our DFT code", "values": {"formation energy": -1.135}, "volume_above_measured_percent": -4.4, "magnetic_order": "antiferromagnetic, undecided", "vCPU_hours": 7.3, "longest_run": "Our DFT code, revPBE+D3 single point (36 atoms, 54 k-points, spin-polarised): 3.6 min on 16 vCPUs (Intel Xeon)"}, {"method": "rVV10", "program": "VASP 6.6.1", "values": {"formation energy": -1.096}, "volume_above_measured_percent": 0.8, "magnetic_order": "antiferromagnetic, undecided"}, {"method": "vdW-DF-cx", "program": "VASP 6.6.1", "values": {"formation energy": -1.124}, "volume_above_measured_percent": -2.7, "magnetic_order": "antiferromagnetic"}, {"method": "vdW-DF2", "program": "VASP 6.6.1", "values": {"formation energy": -1.136}, "volume_above_measured_percent": 8.8, "magnetic_order": "antiferromagnetic"}, {"method": "vdW-DF3-opt2", "program": "VASP 6.6.1", "values": {"formation energy": -1.12}, "volume_above_measured_percent": -3.1, "magnetic_order": "antiferromagnetic"}], "meta-GGAs": [{"method": "LAK", "program": "VASP 6.6.1", "values": {"formation energy": -1.217}, "volume_above_measured_percent": 3.8, "magnetic_order": "ferromagnetic, undecided"}, {"method": "r²SCAN", "program": "our DFT code", "values": {"formation energy": -1.277, "cohesive energy": 3.63}, "volume_above_measured_percent": 0.8, "magnetic_order": "ferromagnetic, undecided", "vCPU_hours": 9.1, "longest_run": "Our DFT code, r²SCAN single point (36 atoms, 64 k-points, spin-polarised): 3.2 min on 16 vCPUs (Intel Xeon)"}, {"method": "r²SCAN", "program": "VASP 6.6.1", "values": {"formation energy": -1.276, "cohesive energy": 3.64}, "volume_above_measured_percent": 0.3, "magnetic_order": "ferromagnetic, undecided"}, {"method": "r²SCAN+D3", "program": "our DFT code", "values": {"formation energy": -1.297}, "volume_above_measured_percent": -2.3, "magnetic_order": "ferromagnetic, undecided", "vCPU_hours": 13, "longest_run": "Our DFT code, r²SCAN+D3 single point with band energies (36 atoms, 48 k-points, bands at 71 k-points, spin-polarised): 9.2 min on 16 vCPUs (Intel Xeon)"}, {"method": "r²SCAN+D4", "program": "our DFT code", "values": {"formation energy": -1.272}, "volume_above_measured_percent": -1.1, "magnetic_order": "ferromagnetic, undecided", "vCPU_hours": 9.9, "longest_run": "Our DFT code, r²SCAN+D4 single point (36 atoms, 64 k-points, spin-polarised): 4.5 min on 16 vCPUs (Intel Xeon)"}, {"method": "r²SCAN+rVV10", "program": "our DFT code", "values": {"formation energy": -1.283, "cohesive energy": 3.79}, "volume_above_measured_percent": -2.1, "magnetic_order": "ferromagnetic, undecided", "vCPU_hours": 12, "longest_run": "Our DFT code, r²SCAN+rVV10 relaxation (36 atoms, 24 k-points, spin-polarised, 9 steps): 6.1 min on 16 vCPUs (Intel Xeon)"}], "hybrid functionals": [{"method": "B3LYP", "program": "our DFT code", "values": {"formation energy": -1.247}, "volume_above_measured_percent": 11.4, "magnetic_order": "ferromagnetic", "vCPU_hours": 22, "longest_run": "Our DFT code, B3LYP single point (36 atoms, 4 k-points, spin-polarised): 9.7 min on 32 vCPUs (AMD EPYC)", "notes_on_the_results": {"notes": ["Its formation energy is from bcc K (space group Im-3m), distorted bcc Eu (space group Cmme, antiferromagnetic in the lowest state that our search found in B3LYP), Si (space group Fd-3m) and trigonal Se (space group P3_121)."]}}, {"method": "HSE06", "program": "our DFT code", "values": {"formation energy": -1.218}, "volume_above_measured_percent": 3.5, "magnetic_order": "ferromagnetic", "vCPU_hours": 19, "longest_run": "Our DFT code, r²SCAN single point with band energies (36 atoms, 40 k-points, bands at 71 k-points, spin-polarised): 13 min on 16 vCPUs (Intel Xeon)", "notes_on_the_results": {"notes": ["Its formation energy is from bcc K (space group Im-3m), distorted bcc Eu (space group Cmme, antiferromagnetic in the lowest state that our search found in HSE06), Si (space group Fd-3m) and trigonal Se (space group P3_121)."]}}, {"method": "HSE06+D3", "program": "our DFT code", "values": {"formation energy": -1.291}, "volume_above_measured_percent": -5.5, "magnetic_order": "ferromagnetic", "vCPU_hours": 19, "longest_run": "Our DFT code, HSE06+D3 single point (36 atoms, 4 k-points, spin-polarised): 8.8 min on 32 vCPUs (AMD EPYC)", "notes_on_the_results": {"notes": ["Its formation energy is from bcc K (space group Im-3m), distorted bcc Eu (space group Cmme, antiferromagnetic in the lowest state that our search found in HSE06+D3), Si (space group Fd-3m) and trigonal Se (space group P3_121)."]}}, {"method": "HSEsol", "program": "our DFT code", "values": {"formation energy": -1.24}, "volume_above_measured_percent": -1.8, "magnetic_order": "ferromagnetic", "vCPU_hours": 92, "longest_run": "Our DFT code, HSEsol relaxation (36 atoms, 4 k-points, spin-polarised, 13 steps): 2.1 h on 32 vCPUs (AMD EPYC)", "notes_on_the_results": {"notes": ["Its formation energy is from bcc K (space group Im-3m), distorted bcc Eu (space group Cmme, antiferromagnetic in the lowest state that our search found in HSEsol), Si (space group Fd-3m) and trigonal Se (space group P3_121)."]}}, {"method": "PBE0", "program": "our DFT code", "values": {"formation energy": -1.23}, "volume_above_measured_percent": 3.4, "magnetic_order": "ferromagnetic", "vCPU_hours": 19, "longest_run": "Our DFT code, PBE0 single point (36 atoms, 4 k-points, spin-polarised): 7.2 min on 32 vCPUs (AMD EPYC)", "notes_on_the_results": {"notes": ["Its formation energy is from bcc K (space group Im-3m), distorted bcc Eu (space group Cmme, antiferromagnetic in the lowest state that our search found in PBE0), Si (space group Fd-3m) and trigonal Se (space group P3_121)."]}}, {"method": "r²SCAN0", "program": "our DFT code", "values": {"formation energy": -1.343}, "volume_above_measured_percent": 1.5, "magnetic_order": "ferromagnetic", "vCPU_hours": 22, "longest_run": "Our DFT code, r²SCAN0 single point (36 atoms, 4 k-points, spin-polarised): 13 min on 32 vCPUs (Intel Xeon)", "notes_on_the_results": {"notes": ["Its formation energy is from bcc K (space group Im-3m), distorted bcc Eu (space group Cmme, antiferromagnetic in the lowest state that our search found in r²SCAN0), Si (space group Fd-3m) and trigonal Se (space group P3_121)."]}}, {"method": "r²SCANh", "program": "our DFT code", "values": {"formation energy": -1.306}, "volume_above_measured_percent": 1.2, "magnetic_order": "ferromagnetic", "vCPU_hours": 23, "longest_run": "Our DFT code, r²SCANh single point (36 atoms, 4 k-points, spin-polarised): 14 min on 32 vCPUs (Intel Xeon)", "notes_on_the_results": {"notes": ["Its formation energy is from bcc K (space group Im-3m), distorted bcc Eu (space group Cmme, antiferromagnetic in the lowest state that our search found in r²SCANh), Si (space group Fd-3m) and trigonal Se (space group P3_121)."]}}]}, "without_a_value": [{"methods": ["SCAN in VASP"], "why": "Our set-up doesn't run it."}, {"methods": ["r²SCAN in ABINIT"], "why": "It gave no result. It was stopped before it finished."}, {"methods": ["revTPSS in VASP"], "why": "Our set-up doesn't run it."}, {"methods": ["MS2 in VASP"], "why": "Our set-up doesn't run it."}, {"methods": ["r²SCAN-L in VASP"], "why": "Our set-up doesn't run it."}, {"methods": ["OFR2 in VASP"], "why": "Our set-up doesn't run it."}]}